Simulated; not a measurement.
{"formula": "C26H22N6", "space_group": "P-1", "property": "spin–orbit splittings at the band edges", "method": {"name": "r²SCAN with spin–orbit coupling", "program": "dft", "known_error": "In our tests on 11 semiconductors with no atom heavier than tellurium, r²SCAN's split-off energies were typically 5% under the measured ones (in Carrier and Wei, arXiv:cond-mat/0403409), while its gaps are usually too narrow, and its spin splittings have had only one test against measurement (Sakano et al., arXiv:1205.3005)."}, "notes": ["The bands, and so the gap, were made self-consistent with spin–orbit coupling, with no atom moved.", "The crystal has an inversion, which with time reversal keeps every level twofold, so no band's spins are split.", "Coordinates of k are in the reciprocal axes of the conventional cell.", "The remaining notes are on the crystal's structure and ground state.", "In a crystal of molecules, the gap in r²SCAN+rVV10 was typically 35 to 45% narrower than by G₀W₀ in our tests."], "structure": {"cell": {"a": 5.501, "b": 7.764, "c": 11.705, "alpha": 97.44, "beta": 103.01, "gamma": 91.71}, "sites": [["C", "2i", 0.0212, 0.3976, 0.1832], ["C", "2i", 0.0239, 0.3078, 0.2789], ["C", "2i", 0.018, 0.0865, 0.8629], ["C", "2i", 0.0164, 0.9837, 0.5602], ["C", "2i", 0.1324, 0.9223, 0.3708], ["C", "2i", 0.1501, 0.8829, 0.2505], ["C", "2i", 0.1939, 0.8614, 0.6039], ["C", "2i", 0.1922, 0.7842, 0.7129], ["C", "2i", 0.195, 0.6077, 0.9061], ["C", "2i", 0.3223, 0.8285, 0.4329], ["C", "2i", 0.3637, 0.3722, 0.6264], ["C", "2i", 0.4092, 0.7872, 0.802], ["C", "2i", 0.4093, 0.7018, 0.8991], ["H", "2i", 0.0006, 0.046, 0.1174], ["H", "2i", 0.0264, 0.8247, 0.0656], ["H", "2i", 0.1877, 0.4722, 0.1789], ["H", "2i", 0.1943, 0.3087, 0.3472], ["H", "2i", 0.2131, 0.1116, 0.8606], ["H", "2i", 0.1973, 0.5405, 0.9819], ["H", "2i", 0.2129, 0.3233, 0.5503], ["H", "2i", 0.2902, 0.3938, 0.7055], ["H", "2i", 0.4446, 0.4947, 0.6108], ["H", "2i", 0.4237, 0.2915, 0.0304], ["H", "2i", 0.4244, 0.1406, 0.2047], ["N", "2i", 0.3425, 0.7843, 0.244], ["N", "2i", 0.3545, 0.7945, 0.5441], ["N", "2i", 0.45, 0.755, 0.3547]], "relaxed_in": "r²SCAN+rVV10", "starting_structure": "a measured one from the Crystallography Open Database"}, "values": {"r²SCAN_gap_without_the_coupling_eV": 2.3, "r²SCAN_gap_with_the_coupling_eV": 2.3, "valence_top_at": "Γ", "conduction_bottom_at": "near k = (0.51, −0.48, 0.01)", "valence_spin_splitting_meV": 0, "valence_spin_splitting_coefficient_α_eV_Å": 0, "conduction_spin_splitting_meV": 0, "conduction_spin_splitting_coefficient_α_eV_Å": 0}, "ground_state": {"method": "r²SCAN+rVV10", "program": "dft", "energy_above_hull_meV_per_atom": 201, "magnetic_order": "none"}, "notes_on_the_results": {"notes": ["Without the coupling, neither edge is a threefold level that lies clear of the other bands, so no split-off energy is given.", "The remaining notes are on the crystal's structure and ground state.", "Its volume ends 10% smaller than in the measured structure from which it began. The calculation leaves out thermal and zero-point expansion."]}, "run_times": {"this_property": ["r²SCAN single point, 2 runs (54 atoms): 6 s (20 k-points) and 16 s (96 k-points) on 16 vCPUs (AMD EPYC).", "r²SCAN single point with band energies, 2 runs (54 atoms, 20 k-points): 8 s (bands at 29 k-points) and 20 s (bands at 109 k-points) on 16 vCPUs (AMD EPYC).", "r²SCAN+SOC single point with band energies (54 atoms, 20 k-points, with a search for the band edges over many further k-points): 31 s on 16 vCPUs (AMD EPYC).", "Together these used 22 vCPU-minutes."]}}